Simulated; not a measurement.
{"formula": "Sr7Bi3O2", "space_group": "I4/mmm", "property": "Raman spectrum", "method": {"name": "harmonic modes at Γ, from force constants by displacements in r²SCAN+rVV10", "program": "The DFT code, with our own scripts for the modes and their symmetries", "known_error": "In our tests on 8 metals, half of 23 measured Raman lines were met within 2.1%, but three were 13 to 15% off."}, "notes": ["Only a few kinds of bond are examined in naming a mode's motion, so it may also stretch others.", "The lines' areas aren't calculated.", "The k-points can move a metal's low modes far: in our tests a denser mesh raised one by half in one metal, and made a large imaginary one real in another.", "The vibrations are calculated without spin–orbit coupling, which can shift them with such heavy atoms."], "caution": "Some of these results are doubtful; see the notes after them.", "structure": {"cell": {"a": 5.038, "c": 28.02}, "sites": [["Sr", "2a", 0, 0, 0], ["Sr", "4e", 0, 0, 0.2003], ["Sr", "8g", 0, 0.5, 0.0941], ["Bi", "2b", 0, 0, 0.5], ["Bi", "4e", 0, 0, 0.3207], ["O", "4e", 0, 0, 0.09]], "relaxed_in": "r²SCAN+rVV10", "starting_structure": "a calculated one from the Alexandria database"}, "values": {"lines_allowed_by_symmetry": 10, "strongest_line_cm-1": null, "strongest_line_percent_of_area": null, "strongest_line_efficiency_1e-9_per_cm_per_sr": null, "total_efficiency_1e-9_per_cm_per_sr": null, "lines": [{"frequency_cm-1": 39, "symmetry": "Eg", "kinetic_energy_and_motion": "Bi 64%, Sr 35%"}, {"frequency_cm-1": 72, "symmetry": "A1g", "kinetic_energy_and_motion": "Bi 82%, Sr 17%"}, {"frequency_cm-1": 82, "symmetry": "B1g", "kinetic_energy_and_motion": "Sr 100%"}, {"frequency_cm-1": 84, "symmetry": "Eg", "kinetic_energy_and_motion": "Sr 79%, Bi 19%"}, {"frequency_cm-1": 88, "symmetry": "A1g", "kinetic_energy_and_motion": "Sr 100%"}, {"frequency_cm-1": 91, "symmetry": "Eg", "kinetic_energy_and_motion": "Sr 84%, Bi 16%"}, {"frequency_cm-1": 121, "symmetry": "A1g", "kinetic_energy_and_motion": "Sr 76%, Bi 18%"}, {"frequency_cm-1": 155, "symmetry": "Eg", "kinetic_energy_and_motion": "Sr 98%"}, {"frequency_cm-1": 277, "symmetry": "A1g", "kinetic_energy_and_motion": "O 93%; stretches Sr–O"}, {"frequency_cm-1": 278, "symmetry": "Eg", "kinetic_energy_and_motion": "O 94%; stretches Sr–O"}], "optical_modes_by_where_symmetry_allows_them": {"Raman": "4A1g + B1g + 5Eg", "infrared": "5A2u + 6Eu", "neither Raman nor infrared": "B2u"}}, "ground_state": {"method": "r²SCAN+rVV10", "program": "dft", "energy_above_hull_meV_per_atom": 54, "magnetic_order": "none"}, "notes_on_the_results": {"notes": ["In r²SCAN+rVV10 the crystal has no gap, so any laser would be in resonance.", "A separate calculation of its harmonic spectrum, by frozen waves, found no imaginary mode at its own wavevectors."]}, "run_times": {"this_property": ["r²SCAN+rVV10 finite-difference Γ-point phonons with their ground state (12 atoms, 256 k-points): 9.1 min on 16 vCPUs (Intel Xeon)."]}}